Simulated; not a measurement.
{"formula": "La3GeN", "space_group": "P4/mbm", "property": "Bader charges", "method": {"name": "r²SCAN+rVV10, with Bader's analysis of the density", "program": "our DFT code", "known_error": "In our tests on over 100 crystals, our DFT code's and VASP's mean charges of an element differed by 0.01 e in the median, and by about 0.3 e at most, in perchlorates, where our DFT code's match a calculation with all the electrons."}, "notes": ["Sites are numbered by element in the order of the structure's list, and are given only where an element's atoms differ by 0.05 e or more.", "A Bader charge is not an oxidation state: in a salt it's usually smaller, and in an alloy it also counts how the atoms share the space.", "Our own script averages the atoms' charges, and gives any maximum of the density on a bond between two like atoms of a non-metal or metalloid to those atoms.", "Electrons between the atoms, as in an electride, count as an atom's unless the density has a maximum there."], "caution": "The crystal's structure or ground state is in some doubt; see the notes after the results.", "values": {"mean_charges_e": {"La": 1.27, "Ge": -1.99, "N": -1.83}, "charges_of_unlike_sites_e": {"La1": 1.37, "La2": 1.22}, "mean_basin_volumes_Å3": {"La": 24.3, "Ge": 37.8, "N": 14.8}}, "structure": {"cell": {"a": 6.929, "c": 5.23}, "sites": [["La", "2a", 0, 0, 0], ["La", "4h", 0.1883, 0.6883, 0.5], ["Ge", "2d", 0, 0.5, 0], ["N", "2b", 0, 0, 0.5]], "relaxed_in": "r²SCAN+rVV10", "starting_structure": "a calculated one from the Open Quantum Materials Database"}, "ground_state": {"method": "r²SCAN+rVV10", "program": "our DFT code", "energy_above_hull_meV_per_atom": 25, "magnetic_order": "ferromagnetic", "kind_of_order_is_decided_in_this_method": false}, "notes_on_the_results": {"notes": ["The remaining notes are on the crystal's structure and ground state.", "An estimate puts this formula's other structure higher. It rests on a stored DFT result in our DFT code's r²SCAN, shifted by a fit to the scale of our DFT code's r²SCAN+rVV10. Only the shift depends on a structure that a learned potential relaxed.", "The magnetic order is undecided, since the lowest states are too close to rank with confidence. DFT often gives a metal weak moments that the real one lacks, so this one's may not be real."]}, "run_times": {"this_property": ["Our DFT code, r²SCAN+rVV10 single point with Bader charges, 2 runs (10 atoms, 350 k-points, spin-polarised): 32 to 66 s each on 16 vCPUs (AMD EPYC)."]}}